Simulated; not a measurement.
{"formula": "K2NaLiTe2", "space_group": "Ibam", "property": "Bader charges", "method": {"name": "r²SCAN+rVV10, with Bader's analysis of the density", "program": "our DFT code", "known_error": "In our tests on over 100 crystals, our DFT code's and VASP's mean charges of an element differed by 0.01 e in the median, and by about 0.3 e at most, in perchlorates, where our DFT code's match a calculation with all the electrons."}, "notes": ["A Bader charge is not an oxidation state: in a salt it's usually smaller, and in an alloy it also counts how the atoms share the space.", "Our own script averages the atoms' charges, and gives any maximum of the density on a bond between two like atoms of a non-metal or metalloid to those atoms.", "The values leave out spin–orbit coupling.", "The remaining notes are on the crystal's structure and ground state.", "The gap in r²SCAN+rVV10 is typically 20 to 30% too narrow, by our tests.", "With spin–orbit coupling a gap in r²SCAN+rVV10 is usually too narrow, so it needn't be nearer the real one than the gap without."], "structure": {"cell": {"a": 6.986, "b": 15.762, "c": 6.945}, "sites": [["K", "8j", 0.2474, 0.1707, 0], ["Na", "4a", 0, 0, 0.25], ["Li", "4b", 0.5, 0, 0.25], ["Te", "8j", 0.231, 0.3938, 0]], "relaxed_in": "r²SCAN+rVV10", "starting_structure": "a calculated one from the Alexandria database"}, "values": {"mean_charges_e": {"K": 0.78, "Na": 0.8, "Li": 0.88, "Te": -1.62}, "mean_basin_volumes_Å3": {"K": 24.3, "Na": 10.2, "Li": 4.2, "Te": 64.0}}, "ground_state": {"method": "r²SCAN+rVV10", "program": "our DFT code", "energy_above_hull_meV_per_atom": 16, "magnetic_order": "none"}, "run_times": {"this_property": ["Our DFT code, r²SCAN+rVV10 single point with Bader charges (12 atoms, 120 k-points): 45 s on 4 vCPUs (Intel Xeon)."]}}